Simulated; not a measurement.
{"formula": "SrRh12Si6", "space_group": "R-3m", "property": "optical response and colour of a metal", "method": {"name": "r²SCAN", "program": "dft", "known_error": "In our tests on 21 metals, its reflectance near 633 nm missed the measured one by 4 percentage points in the median, but by 19 to 28 in copper, TiN and AuAl₂, and in an earlier test by 38 in VN."}, "notes": ["The spectrum is that of independent particles, without local fields or spin–orbit coupling. The free electrons' damping isn't calculated, but taken as 0.1 eV. The transitions between bands are smeared by 0.1 eV, and their lifetimes, which would smooth peaks and dips, are left out.", "A reflectance is a flat surface's at normal incidence, and the colour is that of its mirror reflection in daylight. They and ε are means over polarisations. The film is free-standing and has that mean ε, and the sunlight is AM1.5G. The sphere is far smaller than the wavelength, and a value for a range is a mean over photon energy.", "The lowest plasmon is taken as the first energy at which ε₁ rises through zero with an ε₂ under 2, or under 5 if that zero is sharp. The strongest peak of energy loss can lie far higher. Over 8 eV ε₁ often grazes zero, so the plasmon can be many eV wide, and another zero could have counted. Its energy hasn't been tested against measurement."], "values": {"unscreened_plasma_energy_of_free_electrons_eV": 3.19, "polarisation_of_plasmon_and_onset": "none, as they are those of the mean ε", "lowest_plasmon_eV": 19.32, "interband_onset_eV": null, "reflectance_percent": {"450 nm": 48, "550 nm": 51, "633 nm": 50, "650 nm": 50}, "permittivity_at_633_nm": {"ε1": 1.8, "ε2": 18}, "interband_ε2": {"0.5 eV": 72, "0.75 eV": 47, "1 eV": 31, "1.25 eV": 25, "1.5 eV": 20, "2 eV": 18, "3 eV": 12, "5 eV": 6.7}, "colour_CIELAB": {"L*": 76, "a*": 0, "b*": 3, "C*": 3}, "sunlight_absorbed_by_an_opaque_piece_percent": 44, "daylight_through_a_10_nm_film_percent": 27, "width_of_hyperbolic_range_eV": 0.0, "absorption_of_a_small_sphere_in_water_um2_per_um3": {"400 to 700 nm": 17, "700 to 1350 nm": 6.3}, "mean_interband_ε2_from_800_to_2500_nm": 36}, "structure": {"cell": {"a": 11.003, "c": 8.265}, "sites": [["Sr", "3a", 0, 0, 0], ["Rh", "18g", 0.3678, 0, 0.5], ["Rh", "18h", 0.0864, 0.9136, 0.3606], ["Si", "18h", 0.1455, 0.8545, 0.6123]], "relaxed_in": "r²SCAN", "starting_structure": "a calculated one from the Alexandria database"}, "ground_state": {"method": "r²SCAN", "program": "dft", "energy_above_hull_meV_per_atom": 15, "magnetic_order": "none"}, "notes_on_the_results": {"notes": ["The free electrons' plasma energy is 3.19 eV (3.1 across c and 3.3 along c). The mean ε₁ first rises through zero at 1.71 eV, but with an ε₂ of 18 that is too damped to count as a plasmon. The lowest zero that is sharp, or has little loss, is the plasmon at 19.32 eV.", "The mean ε₂ of the transitions between bands is already over 1 at 0.3 eV, the lowest energy that is looked at, so no onset is given. A clear window, in which it stays under 1 just above the plasmon, is looked for only where the plasmon lies under 5 eV.", "The absorption of a small sphere of it in water has no strong, clear peak between 0.5 and 5 eV, but rises to 56 μm² per μm³ by 5 eV. The sphere's plasmon needs ε₁ near −3.5 and a small ε₂.", "From 3.20 eV to 4.24 eV, ε₁ is negative for one polarisation and positive for another, and that is the widest of several such stretches. But to count as hyperbolic it has to be larger in size than ε₂ in both, and no such range is 0.05 eV wide. Within that stretch it comes nearest at 3.85 eV, where ε is −1.0 + 8.4i across c and 1.1 + 9.3i along c."]}, "run_times": {"this_property": ["r²SCAN single point with independent-particle optics (19 atoms, 208 k-points, 275 bands, k·p interpolation between the k-points): 4.1 min on 4 vCPUs (AMD EPYC)."]}}